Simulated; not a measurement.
{"formula": "Ca2H2(CN2)", "space_group": "P-3m1", "property": "electric field gradients and quadrupole couplings", "method": {"name": "r²SCAN", "program": "dft", "known_error": "In our tests on 74 crystals, 83 quadrupole couplings of various elements lay typically 10% from the measured ones, and within 25% four times in five, though small ones can be far off."}, "notes": ["The gradients are for atoms at rest. Vzz is the tensor's principal value of largest size. A coupling is the size of eQVzz/h, for the isotope's tabulated quadrupole moment Q (Stone, IAEA, INDC(NDS)-0833, 2021).", "Our tests had no ²H, and no ¹⁴N in a molecule. Where water or a CH₃, NH₃ or NH₄ group turns, a measured coupling is an average, and can be far smaller.", "The remaining notes are on the crystal's structure and ground state.", "The gap in r²SCAN is typically 20 to 30% too narrow, by our tests."], "structure": {"cell": {"a": 3.739, "c": 8.048}, "sites": [["Ca", "2d", "1/3", "2/3", 0.3017], ["C", "1a", 0, 0, 0], ["N", "2c", 0, 0, 0.1526], ["H", "2d", "1/3", "2/3", 0.5911]], "relaxed_in": "r²SCAN", "starting_structure": "a calculated one from the Alexandria database"}, "values": {"sites": {"Ca": {"Vzz_1e21_V_per_m2": 1.13, "asymmetry": 0.0, "isotope": "43Ca", "quadrupole_coupling_size_MHz": 1.11, "highest_NQR_line_MHz": 0.238}, "C": {"Vzz_1e21_V_per_m2": -4.21, "asymmetry": 0.0}, "N": {"Vzz_1e21_V_per_m2": 1.46, "asymmetry": 0.0, "Vzz_axis": "along c (towards a neighbouring C)", "isotope": "14N", "quadrupole_coupling_size_MHz": 0.721, "highest_NQR_line_MHz": 0.54}, "H": {"Vzz_1e21_V_per_m2": 0.007, "asymmetry": 0.0, "isotope": "2H", "quadrupole_coupling_size_MHz": 0.0005, "highest_NQR_line_MHz": 0.0004}}}, "ground_state": {"method": "r²SCAN", "program": "dft", "energy_above_hull_meV_per_atom": 18, "magnetic_order": "none"}, "notes_on_the_results": {"notes": ["By Löwdin's projections, N's p orbital along the axis of Vzz holds 1.34 electrons, and the two across it 1.42 each on average. These counts move charge from anions to cations, so they compare only between sites with like neighbours, and to about 0.03 electron. In our tests an imbalance of under 0.2 electron followed the gradient poorly."]}, "run_times": {"this_property": ["r²SCAN single point with electric field gradients (7 atoms, 450 k-points): 5 s on 4 vCPUs (Intel Xeon).", "r²SCAN single point (7 atoms, 450 k-points): 6 s on 4 vCPUs (Intel Xeon).", "Together these used 44 vCPU-seconds."]}}